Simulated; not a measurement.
{"material": "amorphous Si₆₂Ca₂₃B₁₅ oxide", "family": "silicate glasses and oxynitrides", "design": {"base": "Si", "second": "Ca", "second_percent": 23, "third": "B", "third_percent": 15, "fourth": null, "fourth_percent": 0, "nitrogen": 0}, "nominal_atomic_percent": {"B": 5.57, "Ca": 8.53, "O": 62.89, "Si": 23.01}, "method": "One cell of this glass, which learned potentials quenched from the melt and DFT then relaxed. One cell's values scatter about the glass's. Springs kept the hot anions from pairing. So fast a quench leaves more disorder than a real glass has, and the composition may really crystallise or unmix. VASP then calculated the cells in r²SCAN+rVV10 at one k-point, without spin. A cell counts as relaxed if no force is over 0.15 eV/Å. A learned potential proposes how the ions follow a strain or a field, and directions in which it slides are pinned. That can leave one cell's modulus a fifth too high. The moduli are Voigt's averages, an upper bound. Neighbours are counted within 1.32 times the cation's usual distance to its three nearest anions, and their means are over the cations. The mean bond length averages each kind of bond's median. The formation energy is from the elements' crystals and molecules, whose runs had their own cutoff and k-meshes, with no correction. The electrons' responses are plain r²SCAN's. The spectrum is of independent electrons on a finer mesh, with the empty bands raised by HSE06's shift. Tauc's line is fitted where α is 30,000 to 200,000 per cm, and no gap is given where it ends well below the cells' lowest transitions. The index is at 633 nm, from ε∞ in a finite field, with that spectrum's dispersion.", "check_against_measurements": {"summary": "Against measurements on dense films and bulk glasses of oxides and oxynitrides, this method's mean error, and its root-mean-square error in a change, were: density 1% low and 5% (45 cases); Young's modulus 18% low and 21% (29 cases); index 1% high and 3% (34 cases); dielectric constant κ 3% low and 37% (76 cases); Tauc gap 13% low and 23% (31 cases, and 1 with no value). Over amorphous materials of all sorts, they were 1% high and 2% for 50 bond lengths, and 1% high and 13% for 53 coordination numbers. No formation energy or thermal conductivity was compared.", "properties": {"density": {"bar": "met", "least_change_taken_as_resolved": "12%"}, "Young's modulus": {"bar": "missed, with an error in a change of 21% (23% among films), against a bar of 11% and 64% for predicting no change", "least_change_taken_as_resolved": "26%"}, "refractive index": {"bar": "missed, with an error in a change of 4.1% among films, against a bar of 3.5% and 19% for predicting no change", "least_change_taken_as_resolved": "7%"}, "dielectric constant κ": {"bar": "missed, with an error in a change of 37% (45% among films), against a bar of 15% and 90% for predicting no change", "least_change_taken_as_resolved": "57%"}, "Tauc gap": {"bar": "missed, with an error in a change of 23%, against a bar of 9% and 39% for predicting no change", "least_change_taken_as_resolved": "26%"}, "mean bond length": {"bar": "missed, with an error in a change of 2.7% among films, against a bar of 2% and 22% for predicting no change", "least_change_taken_as_resolved": "4%"}, "mean coordination number": {"bar": "missed, with an error in a change of 13% (15% among films), against a bar of 10% and 69% for predicting no change", "least_change_taken_as_resolved": "17%"}}}, "atoms_in_the_cell": {"B": 6, "Ca": 8, "O": 63, "Si": 23}, "density_g_per_cm3": 2.419, "youngs_modulus_gpa": 57.653, "mean_coordination": 4.216, "mean_bond_length_angstrom": 1.819, "formation_energy_ev_per_atom": -2.993, "static_dielectric_constant": 5.453, "refractive_index": 1.536, "tauc_gap_ev": 6.83, "bulk_modulus_gpa": 39.109, "shear_modulus_gpa": 22.982, "electronic_dielectric_constant": 2.329, "hse06_gap_between_levels_at_gamma_ev": 5.64, "failures": [], "structure_from_the_learned_potential": {"cubic_cell_side_angstrom": 11.19, "positions_angstrom": {"B": [[7.855, 10.853, 0.066], [4.434, 1.449, 7.609], [1.02, 8.617, 10.726], [5.601, 2.812, 3.071], [7.699, 8.53, 1.097], [6.319, 4.834, 10.791]], "Ca": [[3.456, 6.872, 3.595], [4.981, 9.926, 5.634], [4.026, 2.892, 5.428], [9.715, 5.88, 8.362], [5.185, 2.142, 0.044], [2.454, 4.208, 8.397], [4.813, 9.467, 1.594], [8.569, 2.272, 9.869]], "O": [[0.257, 2.457, 3.52], [3.787, 7.654, 9.468], [3.583, 2.513, 7.607], [9.355, 0.902, 3.421], [6.675, 5.465, 0.792], [6.012, 5.472, 5.885], [2.408, 5.355, 0.651], [6.749, 3.656, 10.366], [6.157, 2.826, 1.914], [7.044, 7.781, 2.025], [10.985, 5.813, 0.516], [1.854, 2.833, 1.417], [1.976, 9.421, 10.171], [11.111, 0.866, 1.455], [10.473, 7.628, 3.251], [0.933, 3.877, 10.347], [1.386, 7.849, 0.602], [10.623, 5.216, 4.418], [8.872, 10.328, 10.348], [4.583, 7.219, 1.498], [10.731, 1.083, 5.716], [2.489, 0.401, 3.393], [0.982, 11.157, 7.515], [9.237, 3.048, 4.851], [4.186, 0.464, 1.268], [6.818, 0.395, 10.468], [9.995, 1.453, 8.321], [9.767, 9.886, 2.125], [1.303, 6.189, 2.734], [0.488, 9.929, 3.948], [4.662, 9.96, 10.214], [4.426, 7.61, 5.661], [6.557, 9.958, 8.391], [1.358, 8.53, 7.303], [9.068, 4.941, 6.648], [8.493, 0.676, 0.887], [6.204, 7.371, 8.383], [7.756, 8.596, 6.603], [0.751, 5.963, 7.656], [10.481, 3.318, 1.135], [6.019, 3.463, 4.264], [10.227, 7.691, 6.566], [5.357, 5.574, 10.076], [9.756, 10.261, 7.12], [8.066, 5.266, 4.202], [7.181, 9.78, 0.825], [2.55, 10.123, 5.543], [9.556, 4.331, 9.991], [4.18, 5.802, 7.752], [4.36, 2.161, 3.351], [5.003, 1.02, 8.86], [5.718, 5.866, 3.273], [2.859, 8.959, 3.13], [9.235, 9.372, 4.678], [4.993, 10.725, 3.574], [4.825, 0.853, 6.47], [1.133, 7.07, 5.137], [3.478, 5.119, 5.33], [3.34, 9.929, 7.993], [10.944, 8.591, 10.183], [8.736, 7.995, 0.381], [8.623, 8.11, 8.994], [3.456, 3.371, 10.437]], "Si": [[2.108, 10.102, 3.925], [0.217, 6.496, 3.918], [5.76, 10.913, 9.434], [1.981, 9.992, 7.057], [6.507, 5.013, 4.415], [7.274, 8.525, 8.14], [4.912, 6.594, 8.973], [10.205, 1.864, 4.421], [1.207, 6.33, 1.107], [9.254, 4.638, 5.127], [10.314, 9.212, 3.489], [2.267, 3.795, 0.159], [3.41, 9.217, 9.461], [10.695, 4.336, 11.069], [4.043, 0.63, 2.846], [9.35, 8.811, 10.311], [9.301, 9.004, 6.237], [4.494, 6.078, 6.13], [10.612, 0.491, 7.245], [9.653, 0.316, 1.946], [0.385, 2.36, 1.911], [5.984, 6.531, 1.79], [0.638, 7.226, 6.701]]}}, "structure_relaxed_by_dft": {"cubic_cell_side_angstrom": 11.187, "positions_angstrom": {"B": [[7.848, 10.865, 0.069], [4.413, 1.461, 7.601], [1.02, 8.63, 10.732], [5.609, 2.822, 3.075], [7.692, 8.538, 1.1], [6.313, 4.838, 10.782]], "Ca": [[3.445, 6.86, 3.586], [4.973, 9.926, 5.63], [3.987, 2.876, 5.416], [9.718, 5.87, 8.38], [5.196, 2.144, 0.06], [2.449, 4.222, 8.405], [4.825, 9.459, 1.599], [8.536, 2.281, 9.816]], "O": [[0.274, 2.447, 3.54], [3.76, 7.653, 9.472], [3.58, 2.542, 7.603], [9.362, 0.903, 3.422], [6.671, 5.476, 0.783], [6.015, 5.506, 5.892], [2.412, 5.353, 0.636], [6.738, 3.655, 10.356], [6.17, 2.854, 1.92], [7.027, 7.794, 2.029], [10.988, 5.818, 0.484], [1.873, 2.83, 1.429], [1.98, 9.439, 10.183], [11.117, 0.871, 1.458], [10.476, 7.614, 3.238], [0.935, 3.857, 10.355], [1.385, 7.855, 0.609], [10.623, 5.201, 4.423], [8.859, 10.332, 10.343], [4.571, 7.211, 1.495], [10.746, 1.058, 5.718], [2.493, 0.399, 3.391], [0.99, 11.156, 7.529], [9.247, 3.034, 4.876], [4.19, 0.456, 1.261], [6.812, 0.41, 10.464], [9.97, 1.427, 8.316], [9.766, 9.884, 2.114], [1.3, 6.167, 2.724], [0.493, 9.914, 3.934], [4.677, 9.954, 10.209], [4.401, 7.619, 5.659], [6.57, 9.971, 8.386], [1.362, 8.525, 7.3], [9.069, 4.939, 6.663], [8.49, 0.687, 0.889], [6.175, 7.4, 8.377], [7.757, 8.584, 6.596], [0.759, 5.958, 7.667], [10.502, 3.338, 1.172], [6.001, 3.475, 4.281], [10.229, 7.67, 6.557], [5.354, 5.584, 10.062], [9.771, 10.233, 7.116], [8.067, 5.249, 4.214], [7.172, 9.791, 0.83], [2.544, 10.125, 5.542], [9.554, 4.304, 9.992], [4.164, 5.816, 7.742], [4.37, 2.155, 3.346], [4.992, 1.022, 8.846], [5.721, 5.871, 3.277], [2.875, 8.951, 3.136], [9.241, 9.359, 4.668], [4.998, 10.723, 3.571], [4.777, 0.853, 6.455], [1.139, 7.055, 5.133], [3.487, 5.115, 5.309], [3.347, 9.922, 7.992], [10.943, 8.603, 10.185], [8.727, 8.002, 0.38], [8.618, 8.11, 8.992], [3.474, 3.365, 10.44]], "Si": [[2.111, 10.094, 3.925], [0.217, 6.48, 3.913], [5.759, 10.923, 9.424], [1.983, 9.989, 7.06], [6.504, 5.021, 4.425], [7.273, 8.528, 8.133], [4.895, 6.606, 8.969], [10.213, 1.853, 4.434], [1.209, 6.33, 1.095], [9.258, 4.627, 5.141], [10.315, 9.201, 3.474], [2.277, 3.786, 0.162], [3.408, 9.223, 9.468], [10.692, 4.323, 11.076], [4.045, 0.628, 2.842], [9.35, 8.817, 10.307], [9.305, 8.985, 6.229], [4.486, 6.085, 6.124], [10.613, 0.47, 7.248], [9.654, 0.321, 1.943], [0.403, 2.36, 1.928], [5.981, 6.531, 1.792], [0.644, 7.217, 6.699]]}}, "run_times": ["melt and quench on the learned potential PET-MAD-S 1.6 (with VASP's single points, to correct its pressure), 6 runs (97 to 102 atoms): 5,453 to 6,010 s each on 4 vCPUs (AMD EPYC).", "r²SCAN+rVV10 relaxation in VASP, 6 runs (97 to 102 atoms): 386 to 995 s each on 16 vCPUs (AMD EPYC, Intel Xeon).", "r²SCAN response to a field in VASP, 4 runs (97 to 102 atoms): 1,409 to 2,123 s each on 16 vCPUs (AMD EPYC).", "r²SCAN+rVV10 force constants in VASP, 4 runs (97 to 102 atoms): 502 to 795 s each on 16 vCPUs (AMD EPYC).", "r²SCAN+rVV10 elastic constants in VASP, 6 runs (97 to 102 atoms): 858 to 1,395 s each on 16 vCPUs (AMD EPYC).", "HSE06 levels in VASP, 4 runs (97 to 102 atoms): 148 to 246 s each on 16 vCPUs (AMD EPYC, Intel Xeon).", "r²SCAN optical spectrum in VASP, 4 runs (97 to 102 atoms): 512 to 1,182 s each on 16 vCPUs (AMD EPYC, Intel Xeon).", "r²SCAN response to a field in VASP (again, by damped steps, as the Born charges had missed their sum rule) (100 atoms): 2,422 s on 16 vCPUs (AMD EPYC)."]}